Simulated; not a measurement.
{"fragment": "HCN", "formula": "CHN", "face": "Ru(10-15)", "about": "Part of a network of reactions for the thermal atomic layer deposition of Ru on itself. The slab was cut from the crystal at rev-vdW-DF2's lattice (a = 2.711, c = 4.276 Å), and is 7.2 Å thick, with its lowest 50% of atoms held. It has narrow (0001) terraces, between steps of both close-packed sorts. In rev-vdW-DF2's tests of this slab with Cl, CO and an adatom, a finer k-mesh than the energies' moved an energy of adsorption by up to 0.01 eV (0.6%), a wider cell (where the site was the same) by 0.01 eV (0.6%), and more held layers by 0.13 eV (7.0%), where the percentages are of those energies' mean size.", "method": "Plane-wave PAW DFT. rev-vdW-DF2 made the structures and vibrations, from starts that learned potentials proposed, and r²SCAN+rVV10, optB88-vdW and RPBE are single points on those structures. optB88-vdW is close kin to rev-vdW-DF2, so their agreement shows little, and RPBE has no dispersion, so it binds large fragments too weakly. A star marks what is adsorbed. Each fragment is alone in its cell on a clean face, where a film that grows is crowded and rough. Energies are electronic, with no zero-point energy unless they say so. The slab is Ru80, with its lowest 40 atoms held, in a cell of 1.35 nm² by 22.5 Å, with a dipole correction. Its k-mesh is 2×2 shifted for structures and 3×3 for energies, which are extrapolated from a Gaussian smearing of 0.2 eV. Each energy had a search for lower electronic states. rev-vdW-DF2's also tested for a magnet, and the other methods have spin only where it found one. Free molecules and solids were relaxed in rev-vdW-DF2 too, in cells and meshes of their own, and each method has one cutoff for them and the slab. Atoms count as bonded within 1.22 times the sum of their covalent radii plus 0.1 Å, and hollows of different stacking aren't told apart. Wavenumbers are with the slab held still, so by the reduced mass the stretch of a bond to one of its atoms is too low, by up to about half where that atom is much the lighter.", "search": "The learned potential PET-MAD relaxed 40 starts, which were made by docking it at random sites. It then tried 16 changes to the lowest. Another learned potential relaxed 96 more starts. DFT relaxed 2 of the proposed structures.", "known_errors": ["Against 9 binding energies of H, O and small molecules on Ru, Rh and Ir, derived from measurements, the mean absolute error was 0.33 eV (29% of the mean size) in rev-vdW-DF2, 0.49 (43%) in r²SCAN+rVV10, 0.33 (29%) in optB88-vdW and 0.29 (25%) in RPBE. In rev-vdW-DF2, all of them were too strong. RPBE's error is mostly that of NH₃ and two alkanes, which it binds too weakly or not at all. In rev-vdW-DF2, 7 differences between them of over 0.2 eV (0.61 on average) were 25% off, and 100% had the right sign. So rev-vdW-DF2 missed our pass mark (0.2 eV and 25%, with differences under 50% off and 85% right in sign). Trends between faces are barely tested. No measured case had a halogen, a precursor or a large ligand, or was on Mo or a compound.", "A random 75 early fragments were searched again, about three times as hard and from another seed. In rev-vdW-DF2 that found a state over 0.1 eV lower (3% of a mean formation energy) in 6 of them, by at most 0.8 eV. The larger ones among them had had about 50 to 65 starts on PET-MAD, where later ones have 112."], "adsorption_energy_eV": {"reaction": "HCN(g) → HCN*", "rev-vdW-DF2": -2.68, "r²SCAN+rVV10": -2.94, "optB88-vdW": -2.5, "RPBE": -1.76, "range": "1.18 eV, 48% of their mean size (0.44 eV without RPBE)", "signs": "agree"}, "formation_energy_eV": {"reaction": "CH4(g) + NH3(g) → HCN* + 3 H2(g)", "rev-vdW-DF2": 0.53, "r²SCAN+rVV10": 0.64, "optB88-vdW": 0.59, "RPBE": 1.44, "range": "0.91 eV, 114% of their mean size (0.11 eV without RPBE)", "signs": "agree"}, "desorption": {"about": "Whole, by detailed balance with an ideal gas, assuming that every collision sticks with no barrier, on 15 sites a nm². It may react sooner. The adsorbate's atoms vibrate harmonically on a rigid slab, with imaginary modes and those under 50 cm⁻¹ raised to that, which understates the entropy of what is loosely bound.", "°C": [200, 300, 400], "rev-vdW-DF2_zero_point_change_on_adsorbing_eV": 0.05, "free_energy_of_adsorption_at_10_Pa_eV": {"rev-vdW-DF2": [-1.43, -1.17, -0.91], "r²SCAN+rVV10": [-1.69, -1.43, -1.17], "optB88-vdW": [-1.25, -0.99, -0.73], "RPBE": [-0.51, -0.25, 0.01]}, "log10_rate_constant_per_s": {"rev-vdW-DF2": [-11.1, -6.2, -2.7], "r²SCAN+rVV10": [-13.8, -8.4, -4.7], "optB88-vdW": [-9.2, -4.6, -1.4], "RPBE": [-1.3, 1.9, 4.2], "range": [12.5, 10.3, 8.9], "range_without_RPBE": [4.6, 3.8, 3.3]}}, "in_rev-vdW-DF2": {"bonded": "C to 2 Ru; N to 3 Ru", "bonds_to_the_slab_Å": {"C1–Ru(s)": [2.13, 2.13], "N3–Ru(s)": [2.03, 2.03, 2.03]}, "own_bonds_Å": {"C1–H2": 1.1, "C1–N3": 1.39}, "bader_charge_e": -0.9, "bader_charges_e": {"C1": 0.08, "H2": 0.07, "N3": -1.04}, "work_function_eV": {"clean": 4.87, "with_it": 4.77}, "d_band_centre_of_the_bonded_atoms_when_clean_eV": -1.45, "largest_move_of_a_slab_atom_Å": 0.13, "wavenumbers_cm-1": "299 379 389 433 496 629 1026 1101 2927", "poses_and_their_eV_above_it_on_the_structures_mesh": [["C to 2 Ru; N to 3 Ru", 0.0], ["C to 3 Ru; H to 1 Ru; N to 2 Ru", 0.23]], "structure_Å": "C1 0.00 0.00 0.74; H2 -0.18 -0.02 1.83; N3 -1.12 -0.12 -0.07; Ru(s) 1.29 1.47 -0.10; Ru(s) 1.57 -1.15 -0.10; Ru(s) -0.96 1.32 -1.50; Ru(s) -0.66 -1.49 -1.50; Ru(s) -3.06 -0.33 -0.63"}, "run_times": ["a search for a fragment's poses with the learned potential PET-MAD (83 atoms): 197 s on 16 vCPUs (Intel Xeon).", "relaxations with a learned potential, and not DFT (83 atoms): 12 s on one shared H100.", "rev-vdW-DF2 relaxation of a slab, 3 runs (80 to 83 atoms): 45 to 170 s each on 16 vCPUs (AMD EPYC, Intel Xeon).", "rev-vdW-DF2 single point on a slab, with a search for lower electronic states, 3 runs (80 to 83 atoms): 29 to 1,221 s each on 16 vCPUs (AMD EPYC, Intel Xeon).", "r²SCAN+rVV10 single point on a slab, with a search for lower electronic states, 2 runs (80 to 83 atoms): 156 to 230 s each on 16 vCPUs (AMD EPYC).", "optB88-vdW single point on a slab, with a search for lower electronic states, 2 runs (80 to 83 atoms): 54 to 184 s each on 16 vCPUs (AMD EPYC, Intel Xeon).", "RPBE single point on a slab, with a search for lower electronic states, 2 runs (80 to 83 atoms): 37 to 49 s each on 16 vCPUs (AMD EPYC).", "rev-vdW-DF2 force constants of an adsorbate by finite differences in the DFT code (83 atoms): 978 s on 16 vCPUs (Intel Xeon)."]}